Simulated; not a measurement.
{"formula": "CuNb3O8", "space_group": "P2_1/c", "property": "relaxed structure and ground state", "method": {"name": "revPBE", "program": "dft", "in_general": "The crystal is relaxed with density functional theory in a plane-wave PAW code, using revPBE, a GGA functional, with spin. DFT starts from a learned potential's guess (PET-MAD or PET-OMat) where that lies near the starting structure, and from the starting structure too where the guess goes far. A few collinear magnetic orders are tried wherever a moment survives, and the relaxation keeps the starting symmetry unless such an order lowers it. All this is at 0 K, for perfectly ordered crystals, without zero-point energy, spin–orbit coupling, a Hubbard U or long-range dispersion forces."}, "values": {"volume_Å3_per_atom": 12.28, "density_g_per_cm3": 5.3, "formation_energy_eV_per_atom": -2.187, "band_gap_eV": 0.83, "least_direct_gap_eV": 0.89, "magnetic_order": "none"}, "structure": {"cell": {"a": 7.729, "b": 5.088, "c": 15.651, "beta": 106.67}, "sites": [["Cu", "4e", 0.2264, 0.2398, 0.075], ["Nb", "4e", 0.0188, 0.7334, 0.1659], ["Nb", "4e", 0.25, 0.7404, 0.4239], ["Nb", "4e", 0.4939, 0.2305, 0.3332], ["O", "4e", -0.0033, 0.0569, 0.1003], ["O", "4e", 0.0806, 0.5885, 0.782], ["O", "4e", 0.1453, 0.0631, 0.4486], ["O", "4e", 0.2322, 0.5978, 0.1534], ["O", "4e", 0.2886, 0.0819, 0.8463], ["O", "4e", 0.3457, 0.6039, 0.5377], ["O", "4e", 0.4211, 0.0627, 0.2232], ["O", "4e", 0.4527, 0.5748, 0.8996]], "relaxed_in": "revPBE", "starting_structure": "a calculated one from the Materials Project", "before_relaxation": {"space_group": "P2_1/c", "cell": {"a": 7.662, "b": 5.101, "c": 15.563, "beta": 107.17}, "sites": [["Cu", "4e", 0.2339, 0.2418, 0.0778], ["Nb", "4e", 0.0171, 0.7404, 0.1649], ["Nb", "4e", 0.2486, 0.7458, 0.4241], ["Nb", "4e", 0.492, 0.2355, 0.3327], ["O", "4e", 0.0027, 0.067, 0.0993], ["O", "4e", 0.0844, 0.585, 0.784], ["O", "4e", 0.1484, 0.0722, 0.4522], ["O", "4e", 0.2338, 0.5978, 0.1534], ["O", "4e", 0.2803, 0.0804, 0.8453], ["O", "4e", 0.348, 0.5996, 0.5389], ["O", "4e", 0.4165, 0.0695, 0.2192], ["O", "4e", 0.4578, 0.5749, 0.9]]}}, "notes_on_the_results": {"notes": ["Relaxed CuNb₃O₈: space group P2_1/c, 48 atoms in the primitive cell, 12.28 Å³ per atom, 5.30 g/cm³", "Neighbours: Cu has 6 O (4 at 2.13 to 2.19 and 2 at 2.54 to 2.58 Å) [CuO₆ octahedron, uneven bonds, angles 72 to 110°]. Nb1 and Nb2 have 6 O (5 at 1.85 to 2.11 and 1 at 2.40 to 2.51 Å) [NbO₆ octahedron, uneven bonds, angles 73 to 106°]. Nb3 has 6 O at 1.86 to 2.21 Å [NbO₆ octahedron, uneven bonds, angles 76 to 107°]. O1 and O3 have 2 Nb at 1.92 to 2.07 Å and 1 Cu at 2.14 Å. O2 has 3 Nb (1 at 1.96, 1 at 2.07 and 1 at 2.40 Å, the nearest two 135° apart). O4 and O6 have 2 Nb (1 at 1.85 to 1.86 and 1 at 2.17 to 2.21 Å) and 1 Cu at 2.13 to 2.19 Å. O5 has 3 Nb (1 at 1.91, 1 at 2.11 and 1 at 2.51 Å, the nearest two 135° apart). O7 has 2 Nb at 1.86 and 2.10 Å (135° apart) and 1 Cu at 2.54 Å. O8 has 2 Nb at 1.94 and 1.96 Å (139° apart) and 1 Cu at 2.58 Å. The shortest Nb–Nb distance is 3.30 Å and Cu–Nb 3.35 Å.", "Formation energy: −2.187 eV per atom, from fcc Cu (space group Fm-3m), bcc Nb (space group Im-3m) and O₂ molecules.", "Magnetism: no moments. No lower state came from starting with parallel or opposed spins.", "Band gap (revPBE): 0.83 eV, indirect, from the zone-boundary point k = (0.5, 0.5, −0.5) to a point near k = (0, 0.29, 0). The least direct gap is 0.89 eV, at a point near k = (0.32, 0.23, −0.44). Here k is in the reciprocal axes of the conventional cell."]}, "run_times": {"this_calculation": ["The learned potential PET-MAD, first guess at the structure, which DFT may not use (48 atoms): 20 s on 4 vCPUs (Intel Xeon).", "revPBE single point, 4 runs (48 atoms): from 11 s (18 k-points, spin-polarised) to 57 s (64 k-points) on 16 vCPUs, summing to 2.2 min.", "revPBE single point (48 atoms, 24 k-points, light settings): 30 s on 4 vCPUs (Intel Xeon).", "revPBE relaxation (48 atoms, 36 k-points, 9 steps): 85 s on 16 vCPUs (Intel Xeon).", "revPBE single point with band energies, 3 runs (48 atoms, 40 k-points): from 15 s (bands at 15 k-points) to 50 s (bands at 101 k-points) on 16 vCPUs (AMD EPYC), summing to 91 s.", "Together these used 86 vCPU-minutes."]}}